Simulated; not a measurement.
{"formula": "Ba3ZnB5O10(PO4)", "space_group": "Pmn2_1", "property": "second-order optical susceptibility", "method": {"name": "r²SCAN perturbation theory to third order, for the electrons at low frequency with the ions held", "program": "The DFT code, with our own scripts for the figures over directions", "known_error": "In our tests on 17 crystals with gaps over 1.5 eV in r²SCAN, a main entry was typically 15% from the one measured with infrared light and at worst 3 times it, in NaNO₂, and small entries were far rougher."}, "notes": ["The response has local fields but no excitons, and keeps r²SCAN's own gap, which is about 5.6 eV on its k-mesh, though a mesh can miss the band edges.", "d is half of χ⁽²⁾, in Voigt's notation with x, y and z along a, b and c. Symmetry, and Kleinman's at low frequency, gives the entries that aren't listed, and all change sign in the inverted crystal.", "A powder's d is Kurtz and Perry's root mean square over orientations, which ignores phase matching. The largest d is a size, without its sign.", "Miller's ratio is the powder's d over the cube of the mean linear susceptibility.", "r²SCAN can make the gap of an oxide of Zn far too narrow and the electrons' response too large, as in our tests it made ZnO's d₃₃ three times what Zu et al. (arXiv:2304.14532) measured.", "The remaining notes are on the crystal's structure and ground state.", "The gap in r²SCAN is typically 20 to 30% too narrow, by our tests."], "values": {"powder_d_pm_per_V": 0.69, "largest_d_with_pump_and_harmonic_polarised_alike_pm_per_V": 1.11, "light_polarised_for_that_d": "at θ = 57° from z and φ = 0° from x", "d_pm_per_V": {"d31": 1.04, "d33": -0.47, "d32": -0.42}, "refractive_indices_for_light_polarised": {"along a": 1.712, "along b": 1.697, "along c": 1.677}, "miller_ratio_pm_per_V": 0.105}, "structure": {"cell": {"a": 10.372, "b": 7.083, "c": 8.222}, "sites": [["Ba", "2a", 0, 0.0286, 0], ["Ba", "4b", 0.2305, 0.4357, 0.2133], ["Zn", "2a", 0, 0.2406, 0.6081], ["B", "2a", 0, 0.5927, 0.4352], ["B", "4b", 0.1224, 0.8989, 0.4503], ["B", "4b", 0.2377, 0.0523, 0.7006], ["P", "2a", 0, 0.5663, 0.9362], ["O", "2a", 0, 0.3895, 0.0456], ["O", "2a", 0, 0.4025, 0.4178], ["O", "2a", 0, 0.5208, 0.7536], ["O", "2a", 0, 0.9708, 0.5102], ["O", "4b", 0.1157, 0.689, 0.4334], ["O", "4b", 0.1231, 0.6812, 0.9762], ["O", "4b", 0.1538, 0.1898, 0.7386], ["O", "4b", 0.1538, 0.9878, 0.2929], ["O", "4b", 0.2276, 0.9303, 0.5688]], "relaxed_in": "r²SCAN", "starting_structure": "a calculated one from the Materials Project"}, "ground_state": {"method": "r²SCAN", "program": "dft", "energy_above_hull_meV_per_atom": 0, "magnetic_order": "none"}, "run_times": {"this_property": ["r²SCAN DFPT Raman tensors and χ⁽²⁾ with their ground state (48 atoms, 12 k-points, 18-point k-mesh for the density and further k-points of its own for the field's response): 4.0 min on 16 vCPUs (AMD EPYC)."]}}